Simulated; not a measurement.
{"formula": "SrLaAg3", "space_group": "Cmcm", "property": "magnetic ground state among collinear orders", "method": {"name": "r²SCAN", "program": "dft", "known_error": "On metals with no moment on V to Ni or in an f shell in our tests, it told rightly whether a magnet has a net moment or is an antiferromagnet in 4 of 7, gave moments to 7 of 18 that have no magnetic order, and made weak magnets' moments several times too large. Its competing phases and elements may have used any of our builds. Put on one zero, their energies agreed within 0.13 meV per atom in nine of ten, but about one magnetic run in fifty ended in another state."}, "notes": ["The moments are spins alone, and a site's is that within a sphere whose radius is about 0.4 of its atom's shortest bond.", "The polarisation is averaged over about 0.1 eV.", "r²SCAN can give a metal moments that are too large, or that the real one lacks, and can choose the wrong order."], "caution": "Some of these results are doubtful; see the notes after them.", "values": {"magnetic_order": "ferromagnetic", "kind_of_order_is_decided_in_this_method": false, "net_moment_μB_per_formula_unit": 0.43, "magnetisation_T": 0.037, "site_moments_μB": {"La": 0.16}, "spin_polarisation_at_fermi_level_percent": 15, "list_of_orders": [{"order": "parallel spins", "energy_meV_per_magnetic_atom": 0}, {"order": "no moments", "energy_meV_per_magnetic_atom": 27}]}, "structure": {"cell": {"a": 4.087, "b": 29.144, "c": 4.647}, "sites": [["Sr", "4c", 0, 0.0717, 0.25], ["La", "4c", 0, 0.794, 0.25], ["Ag", "4c", 0, 0.381, 0.25], ["Ag", "4c", 0, 0.4753, 0.25], ["Ag", "4c", 0, 0.6742, 0.25]], "relaxed_in": "r²SCAN", "starting_structure": "a calculated one from the Alexandria database"}, "ground_state": {"method": "r²SCAN", "program": "dft", "energy_above_hull_meV_per_atom": 35}, "notes_on_the_results": {"notes": ["By their coarse meshes of k-points, the list's energies can be several meV off.", "The magnetic order is undecided, since a rougher run with opposed spins, which are slight within the atomic spheres, ended near or below parallel spins and wasn't followed up. The values are for the lowest of the other states.", "No state is clearly lower than this one, of those found from ten collinear starts. The list's distances and energies, per La, are from rougher runs with fewer k-points, on the structure relaxed from parallel spins. With the two compared states relaxed and with the full k-points, the best other state lies 28 meV per La higher. One rougher run, whose opposed spins are slight within the atomic spheres, ended 1.5 meV per La below parallel spins, and isn't counted among the other states. So parallel spins may lead by less or not at all."]}}